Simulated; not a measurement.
{"formula": "Ge", "space_group": "Fd-3m", "property": "an insulator's quasiparticle gap, as photoemission measures it", "method": {"name": "G₀W₀, starting from the crystal as relaxed in r²SCAN", "program": "dft", "settings": {"start": "PBE"}, "in_general": "One step of many-body perturbation theory corrects a starting functional's band edges for screened exchange and correlation. Excitons, phonons and spin–orbit coupling, which usually lower absorption edges, are left out. Started from r²SCAN it averaged 0.1 eV above 24 simple solids' measured gaps, and started from HSE06 0.3, scattering by 0.2. From r²SCAN, shallow filled d levels left gaps too narrow, by 1.4 eV in CuCl and 0.5 in ZnO, probably partly because our basis is incomplete. The DFT code calculates the quasiparticle levels. Our own scripts extrapolate them in plane waves and k-points, interpolate the corrections onto the crystal's denser bands, and for heavy atoms may estimate spin–orbit coupling from its effect in r²SCAN."}, "values": {"band_gap_by_G₀W₀_from_PBE_in_eV": null, "least_direct_gap_by_G₀W₀_from_PBE_in_eV": null, "excess_of_the_least_direct_gap_over_the_band_gap_by_G₀W₀_from_PBE_in_eV": null}, "structure": {"origin_choice": 2, "cell": {"a": 5.673}, "sites": [["Ge", "8a", 0.125, 0.125, 0.125]], "relaxed_in": "r²SCAN", "starting_structure": "a measured one from the Crystallography Open Database"}, "notes_on_the_results": {"notes": ["G₀W₀ from PBE: no result, since PBE leaves this crystal with no gap, or one under 0.1 eV, and so would screen it as a metal."]}, "run_times": {"this_calculation": ["PBE ground state for G₀W₀, unfinished (2 atoms, 128 k-points): 1 s on 4 vCPUs (AMD EPYC)."]}}